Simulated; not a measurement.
{"film": "amorphous In–Ga–Zn oxide (In:Ga:Zn = 2:1:3)", "defect": "one added H", "method": "Plane-wave PAW DFT in VASP 6.6.1, with the potentials In_d, Ga_d_GW, Zn, O and H, at 450 eV, in a periodic amorphous cell of about 72 metal atoms, made self-consistent at the one k-point (¼, ¼, ¼). Each run begins with a rough one in PBEsol, which in a charged cell gives a BRMIX warning, as it starts from neutral atoms. Every run is a single point at a structure that r²SCAN relaxed in our DFT code, in a cell that a learned potential had quenched. A defect's structure is a minimum from a search about one site. It needn't be the lowest there, nor its charge the stable one. The cell has one defect for about 100 O, and a uniform background cancels any charge. Its O are matched to the perfect film's by the least movement, which also names any vacant site, and a distance from the defect is from the nearest of that site and its H. r²SCAN and LAK are meta-GGAs, and HSE06 is a screened hybrid. A quadrupole coupling, as NMR sees it, is C_Q = eQV_zz/h, where V_zz is the largest principal value in size of the electric field gradient at the nucleus, with the atoms at rest and no spin. η is that tensor's asymmetry, from 0 to 1, and near 1 the sign of C_Q means little. Q is 2.85783 for ²H, −25.58 for ¹⁷O, 772 for ¹¹⁵In, 107 for ⁷¹Ga and 122 for ⁶⁷Zn, in mb (Pyykkö, Mol. Phys. 116, 1328, 2018), the last good to 8%. The cores are frozen, so their polarisation is left out. The atoms described are any H, any hydroxyl's O, the nearest metal to any H on metal and, where electrons are trapped, the nearby metal or pair of metals whose spheres gain most s electrons in r²SCAN. Beside an H, those must also match the metals that hold the electrons in our DFT code. If that leaves no O or no metal, the most changed one is added, which is that within 4 Å whose 1s level the defect moves most, up or down. In, Ga and Zn count as bonded to O within 2.65, 2.35 and 2.5 Å, and to H within 2.45, 2.2 and 2.25, and H to O within 1.3.", "film's_making": "The film is modelled by 7 cubic, periodic and stoichiometric cells of 162 atoms, with no surface and no hydrogen of their own. A learned potential cooled each from a melt, at 10 K/ps from 1,900 to 700 K, at no pressure. 3 more of this film's cells were dropped for beginning to crystallise. r²SCAN relaxed the cells to zero pressure, though a cube keeps a shear stress of about 1 GPa, and aged them: it put a vacancy (neutral, and +2) or a proton at each O, or a hydride beside each metal atom, relaxed, undid that and relaxed again, and kept any form that was over 0.04 eV lower with no O–O or metal–metal bond. A wider search can still find lower ones. A sputtered or ALD film isn't made so, and its structure may differ.", "known_errors": "Against PySCF's r²SCAN with all electrons in 11 small molecules, the gradients at In, Ga and Zn were on average 10 to 12% too small with the usual potentials, and 2 to 4% with semicore ones, which free the next s and p shells. With either they were about 4% too small at O, and 3% too large at H. In four cells of amorphous InGaZnO₄, semicore potentials raised In's by 10%, Ga's by 9% and Zn's by 4%. No value here is corrected for that. In five defects' cells with the usual potentials, a cutoff of 600 eV or four k-points moved an element's in r²SCAN by under 1% on average. No larger cell was tried, and no second code has repeated a film.", "lab_check": "Against seven measured couplings of Zn, Ga and O in crystalline oxides and hydroxides, r²SCAN's median miss was 20%, which misses our bar of 15%, LAK's 20% and HSE06's 18%. r²SCAN's were 20 to 26% too small at three Ga, 43% at the one Zn, and up to 17% too large at three O. With semicore potentials, which we tried afterwards, its median miss was 18%. We found none at In or H, or in a film.", "series": "Quadrupole couplings: added H atoms in amorphous In–Ga–Zn oxide (In:Ga:Zn = 2:1:3)", "cell": {"name": "cell 4, site 117", "atoms_with_no_defect": "In24 Ga12 Zn36 O90", "side_Å": 12.63, "film's_density_g/cm³": 6.06}, "charge": "−1", "hydrogen_is": "H on metal", "atoms_within_4_Å_of_the_defect_or_described_below,_by_their_numbers_in_this_cell,_xyz_in_Å": "H 162: 0.00 0.00 0.00; Zn 71: 0.93 1.21 -0.70; Zn 39: -1.40 -0.52 1.12; Zn 65: -1.63 1.18 -1.46; O 117: -2.48 0.94 0.25; O 141: 1.81 -1.95 -0.42; Zn 48: 1.52 -1.80 1.44; O 88: -0.49 2.64 -0.74; O 96: -0.17 -1.70 2.25; O 130: -0.40 1.35 2.53; O 118: -1.50 -0.44 -2.48; O 134: 2.75 1.26 0.00; Zn 49: -1.67 -2.11 -1.55; O 106: 1.26 1.20 -2.69; O 100: -2.27 -2.27 0.32; In 20: -1.45 2.72 1.21; Zn 52: 0.04 0.02 -3.61; In 23: 3.52 -0.71 -0.60; Zn 40: 0.80 -0.20 3.56; O 97: 3.15 -0.65 1.74; O 77: -2.80 -0.43 2.59; Ga 25: 3.06 1.37 1.90; Zn 69: -1.23 -3.38 1.52; O 157: -0.50 -3.69 -1.27; Ga 29: 1.33 -3.47 -1.30", "about_this_form": ["This form came from a search for H on metal, which usually isn't the lowest at this charge: in r²SCAN a hydroxyl beside a metal–metal bond is often lower.", "The film doesn't go back once this defect is undone, so its changes include a lasting rearrangement."], "nuclei": [{"nucleus": "²H of atom 162", "is": "an H on metal", "neighbours_(and_how_many_O_each_metal_has)": "Zn at 1.68 Å (3 O), Zn at 1.86 Å (4 O); nearest O at 2.66 and 2.69 Å", "C_Q_MHz": {"r²SCAN": 0.058, "LAK": 0.06, "HSE06": 0.062}, "η": {"r²SCAN": 0.09, "LAK": 0.1, "HSE06": 0.08}}, {"nucleus": "¹⁷O of atom 106", "is": "the most changed O within 4 Å", "neighbours_(and_how_many_O_each_metal_has)": "Zn at 1.93 Å (4 O), Zn at 2.01 Å (3 O), Zn at 2.07 Å (4 O), In at 2.21 Å (6 O)", "from_the_defect_Å": 3.2, "in_the_perfect_film": "Zn at 1.89 Å (4 O), Zn at 1.97 Å (4 O), In at 2.14 Å (6 O)", "moved_from_there_Å": 0.16, "in_the_perfect_film_in_r²SCAN": {"C_Q_MHz": 3.44, "η": 0.65}, "C_Q_MHz": {"r²SCAN": 2.52, "LAK": 2.37, "HSE06": 2.63}, "η": {"r²SCAN": 0.6, "LAK": 0.64, "HSE06": 0.55}}, {"nucleus": "⁶⁷Zn of atom 71", "is": "the nearest metal to an H on metal", "neighbours": "O at 1.95, 2.01 and 2.02 Å; H at 1.68 Å; nearest metal Zn at 2.67 Å", "from_the_defect_Å": 1.68, "in_the_perfect_film": "O at 1.88, 1.96, 1.97 and 2.03 Å; nearest metal Zn at 2.61 Å", "moved_from_there_Å": 1.61, "in_the_perfect_film_in_r²SCAN": {"C_Q_MHz": -23.2, "η": 0.12}, "C_Q_MHz": {"r²SCAN": 17.2, "LAK": 17.6, "HSE06": 17.8}, "η": {"r²SCAN": 0.54, "LAK": 0.53, "HSE06": 0.53}}], "other_atoms_within_4_Å": {"columns": "the atom (and its neighbours), its distance from the defect in Å, C_Q in MHz in the perfect film in r²SCAN, the same here in r²SCAN, LAK and HSE06, and η here in r²SCAN", "rows": ["Zn 39 (4 O and 1 H, was 4 O) 1.86 -21.2 17.6 18.2 18.2 0.68", "Zn 65 (4 O) 2.49 -20.5 -15.8 -16.0 -16.5 0.88", "O 117 (In2Zn2) 2.66 -2.52 -2.01 -1.85 -2.17 0.34", "O 141 (InGaZn) 2.69 3.97 4.32 4.06 4.49 0.89", "Zn 48 (4 O) 2.77 20.0 -21.5 -21.7 -22.4 0.86", "O 88 (InZn3) 2.79 -2.11 3.17 3.07 3.23 0.43", "O 96 (InZn4) 2.83 1.11 1.71 1.67 1.82 0.59", "O 130 (In3Zn) 2.90 -1.97 -2.08 -2.00 -2.12 0.45", "O 118 (Zn4) 2.94 -1.43 -1.64 -1.57 -1.66 0.66", "O 134 (InGaZn2) 3.02 2.71 -2.02 -1.96 -2.07 0.82", "Zn 49 (4 O) 3.11 -18.8 -19.7 -19.9 -20.6 0.35", "O 100 (Zn4) 3.22 2.81 3.02 2.86 3.13 0.45", "In 20 (6 O) 3.31 -102 -117 -116 -124 0.87", "Zn 52 (4 O) 3.61 28.6 22.8 23.3 23.6 0.91", "In 23 (6 O, was 5 O) 3.64 265 230 228 243 0.72", "Zn 40 (5 O) 3.65 27.2 25.7 26.2 25.9 0.55", "O 97 (In2GaZn) 3.66 2.06 -1.56 -1.44 -1.69 0.85", "O 77 (In3Zn) 3.84 -2.46 -2.71 -2.51 -2.89 0.38", "Ga 25 (5 O, was 4 O) 3.85 17.8 -7.6 -7.8 -7.9 0.25", "Zn 69 (4 O) 3.91 22.1 19.8 20.2 20.2 0.58", "O 157 (Ga2Zn) 3.93 4.74 4.87 4.55 5.05 0.43", "Ga 29 (4 O) 3.94 5.2 4.2 4.3 4.5 0.65"]}, "run_times": ["r²SCAN ground state, with core levels and field gradients, in VASP, 2 runs (162 to 163 atoms): 424 to 672 s each on 16 vCPUs (Intel Xeon).", "LAK ground state, with core levels and field gradients, in VASP (163 atoms): 684 s on 16 vCPUs (AMD EPYC).", "HSE06 ground state, with core levels and field gradients, in VASP (163 atoms): 3,489 s on 16 vCPUs (AMD EPYC)."]}